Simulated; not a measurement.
{"series": "Ta((CH3)3CN)*, on the clean faces of conductors", "what_changes": "the face", "about": "These values are gathered from the members' own records, and the series may have further members that aren't given here. A pair of members is compared in the methods that have both. The methods disagree on it if two put it in opposite orders, each by more than any stated margin, and it's otherwise too close to tell if one is within that margin. Signs are counted likewise. A percentage is null where the mean size is within the margin. Agreement between methods doesn't show that they're right.", "quantities": [{"quantity": "the energy of Ta(solid) + 4 CH4(g) + NH3(g) → Ta((CH3)3CN)* + 5 H2(g), in eV", "methods_and_checks": ["Plane-wave PAW DFT. rev-vdW-DF2 made the structures and vibrations, from starts that learned potentials proposed, and r²SCAN+rVV10, optB88-vdW and RPBE are single points on those structures. optB88-vdW is close kin to rev-vdW-DF2, so their agreement shows little, and RPBE has no dispersion, so it binds large fragments too weakly. A star marks what is adsorbed. Each fragment is alone in its cell on a clean face, where a film that grows is crowded and rough. Energies are electronic, with no zero-point energy unless they say so. Against 9 binding energies of H, O and small molecules on Ru, Rh and Ir, derived from measurements, the mean absolute error was 0.33 eV (29% of the mean size) in rev-vdW-DF2, 0.49 (43%) in r²SCAN+rVV10, 0.33 (29%) in optB88-vdW and 0.29 (25%) in RPBE. In rev-vdW-DF2, all of them were too strong. RPBE's error is mostly that of NH₃ and two alkanes, which it binds too weakly or not at all. In rev-vdW-DF2, 7 differences between them of over 0.2 eV (0.61 on average) were 25% off, and 100% had the right sign. So rev-vdW-DF2 missed our pass mark (0.2 eV and 25%, with differences under 50% off and 85% right in sign). Trends between faces are barely tested. No measured case had a halogen, a precursor or a large ligand, or was on Mo or a compound. In all 26 whole reactions that were checked against tabulated enthalpies (of metal halides, carbonyls and RuO₄), all four methods put the way from the gaseous precursor to the film too far uphill, by a mean 1.6 to 1.9 eV a molecule (47% to 57% of the mean size). Their spread doesn't show this error, and how it's shared among the steps is unknown."], "members": [{"member": "Al₃Ta(110)", "rev-vdW-DF2": 3.01, "r²SCAN+rVV10": 3.49, "optB88-vdW": 2.83, "RPBE": 4.32}, {"member": "TaSi₂(10-12)", "rev-vdW-DF2": 1.77, "r²SCAN+rVV10": 1.87, "optB88-vdW": 1.73, "RPBE": 3.41}, {"member": "ε-TaN(10-11)", "rev-vdW-DF2": 1.92, "r²SCAN+rVV10": 2.2, "optB88-vdW": 1.68, "RPBE": 3.81}], "agreement": {"margin": 0.05, "all methods but RPBE": {"on_each_member's_sign": {"agree": 3, "disagree": 0}, "on_each_pair's_order": {"agree": 2, "disagree": 0, "too_close_to_tell": 1}}, "all methods": {"on_each_member's_sign": {"agree": 3, "disagree": 0}, "on_each_pair's_order": {"agree": 2, "disagree": 0, "too_close_to_tell": 1}}, "r²SCAN+rVV10 against rev-vdW-DF2": {"on_each_member's_sign": {"agree": 3, "disagree": 0}, "on_each_pair's_order": {"agree": 3, "disagree": 0}, "mean_difference": 0.287, "mean_absolute_difference_as_percent_of_the_mean_size": 12.8, "mean_absolute_difference_in_changes_between_members_as_percent_of_their_mean_size": 30.6}, "optB88-vdW against rev-vdW-DF2": {"on_each_member's_sign": {"agree": 3, "disagree": 0}, "on_each_pair's_order": {"agree": 2, "disagree": 0, "too_close_to_tell": 1}, "mean_difference": -0.153, "mean_absolute_difference_as_percent_of_the_mean_size": 6.9, "mean_absolute_difference_in_changes_between_members_as_percent_of_their_mean_size": 16.1}, "RPBE against rev-vdW-DF2": {"on_each_member's_sign": {"agree": 3, "disagree": 0}, "on_each_pair's_order": {"agree": 3, "disagree": 0}, "mean_difference": 1.61, "mean_absolute_difference_as_percent_of_the_mean_size": 72.2, "mean_absolute_difference_in_changes_between_members_as_percent_of_their_mean_size": 46.8}}}]}